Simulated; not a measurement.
{"material": "amorphous Sb₃₄As₂₃Se₄₃", "nominal_atomic_percent": {"As": 23.0, "Sb": 34.0, "Se": 43.0}, "how_its_cells_were_made": "A learned potential (a NEP) cooled 6 melts of about 100 atoms (starting temperature 1200 K) at 0.7 K/ps, under 0.3 GPa, and another, PET-MAD, annealed them. VASP, in r²SCAN+rVV10 without spin, then relaxed each glass's atoms and volume at 0 K. The melts were cooled under a load, which was chosen to bring six trial glasses near their measured densities. So fast a quench leaves more disorder than a real glass has, and the composition may really crystallise or unmix.", "cell": "Number 3 of 6. One cell's values scatter about the glass's.", "atoms_in_the_cell": {"As": 23, "Sb": 33, "Se": 42}, "structure": {"method": "A learned potential's quench, last relaxed in r²SCAN+rVV10 by our DFT code.", "cubic_cell_side_angstrom": 14.188, "positions_angstrom": {"As": [[2.39, 14.18, 12.39], [13.8, 2.88, 1.82], [12.67, 11.14, 1.91], [9.53, 4.15, 10.47], [12.7, 8.45, 4.41], [4.25, 6.04, 4.81], [3.63, 6.72, 7.1], [11.52, 10.28, 5.58], [0.64, 11.34, 6.2], [9.84, 10.06, 13.61], [13.68, 10.11, 11.63], [1.56, 7.99, 6.7], [13.08, 3.32, 8.83], [11.92, 8.82, 2.11], [0.16, 7.0, 9.67], [14.05, 6.33, 7.37], [13.27, 9.18, 9.31], [0.86, 1.88, 3.69], [12.08, 4.47, 2.67], [5.92, 3.55, 8.74], [14.18, 1.34, 9.79], [1.27, 9.95, 8.27], [10.3, 3.08, 1.54]], "Sb": [[4.39, 8.43, 3.53], [7.03, 8.32, 2.25], [1.3, 4.22, 0.22], [1.4, 12.41, 1.11], [13.8, 7.52, 0.73], [7.31, 1.5, 7.77], [11.0, 5.75, 5.91], [2.99, 6.82, 10.03], [7.55, 0.04, 11.42], [5.52, 3.85, 11.42], [13.74, 13.87, 7.7], [7.67, 9.92, 10.37], [10.86, 12.04, 3.66], [12.05, 0.34, 11.08], [11.67, 1.05, 6.1], [1.27, 4.01, 7.67], [6.2, 13.65, 4.25], [7.86, 5.89, 0.35], [7.68, 3.79, 4.26], [5.64, 8.09, 12.52], [12.01, 1.23, 0.64], [1.07, 9.31, 4.39], [7.45, 1.68, 0.8], [3.7, 0.88, 9.22], [5.72, 8.51, 7.54], [9.71, 12.92, 8.75], [7.71, 11.63, 0.19], [3.17, 12.39, 6.48], [2.17, 9.87, 12.25], [3.18, 3.27, 3.19], [9.17, 8.92, 5.61], [13.26, 4.92, 11.05], [7.95, 5.34, 8.6]], "Se": [[1.53, 9.81, 0.62], [3.66, 13.12, 4.05], [2.11, 5.5, 2.34], [8.35, 10.4, 2.94], [6.46, 5.73, 5.63], [8.04, 3.87, 12.41], [2.99, 2.32, 0.73], [13.84, 3.09, 5.36], [5.99, 1.95, 5.44], [5.66, 9.85, 0.62], [5.72, 0.0, 1.79], [6.45, 11.82, 11.92], [10.41, 1.29, 9.3], [9.46, 3.83, 6.97], [10.08, 10.64, 11.28], [11.51, 11.84, 14.13], [0.21, 13.37, 13.18], [2.37, 4.33, 10.27], [8.24, 7.71, 12.69], [11.97, 2.51, 12.57], [2.46, 7.31, 12.6], [12.7, 8.16, 12.64], [5.52, 1.13, 12.55], [3.55, 12.65, 13.81], [9.62, 6.8, 3.95], [4.64, 9.84, 9.4], [11.86, 5.55, 0.53], [9.17, 1.37, 2.9], [9.11, 14.16, 13.5], [6.16, 3.96, 2.22], [9.63, 13.42, 6.22], [5.72, 6.37, 10.38], [2.6, 12.94, 10.3], [10.34, 7.56, 7.6], [10.89, 6.07, 10.9], [12.65, 13.94, 4.01], [2.52, 0.8, 6.91], [12.19, 12.09, 8.86], [5.77, 13.67, 8.47], [8.02, 10.67, 7.94], [5.0, 10.01, 5.47], [5.31, 6.14, 0.03]]}}, "density": {"method": "The volume that VASP's r²SCAN+rVV10 gave after the learned potential's quench.", "known_error": "It was about 4% under the measured density in 32 chalcogenide glasses and films.", "g_per_cm3": 5.27}, "thermal_conductivity": {"method": "Calculated by the harmonic theory of Allen and Feldman, in r²SCAN+rVV10 without spin, by our plane-wave PAW DFT code. That relaxed the cell's atoms again at its volume, to 0.003 eV/Å, and found its force constants by perturbation theory, at 300 eV and Γ. They were interpolated to 4×4×4 wavevectors, with the long-ranged forces of the Born charges. A mode's diffusivity sums its couplings to the others by the heat flux, and we gave that sum's delta function a Gaussian's standard deviation of 0.35 meV, which is four spacings of the lower half of the modes. The modes have Bose–Einstein statistics, and the structure is frozen at every temperature. Anharmonicity, the long free paths of sound waves, any electrons' heat and a film's interfaces are left out.", "known_error": "It usually reads low, and it failed its check on changes. For about 35 chalcogenide glasses and films at room temperature, it gave a median of about 0.75 of the measured value, and 0.6 to 1.15 for eight in ten. Most bulk selenides read about 0.7, as did Ge₂Sb₂Te₅, the best-measured film, while one laboratory's films and two Te-rich glasses mostly read high. It followed the changes among bulk Ge–Ga–Se glasses, but among like tellurides it did worse than assuming none. Other temperatures are unchecked, and many such glasses soften or crystallise below 600 K.", "at_300_k_w_per_m_k": 0.182, "along_x_y_and_z_at_300_k_w_per_m_k": [0.163, 0.189, 0.195], "by_temperature_w_per_m_k": {"100 K": 0.165, "150 K": 0.175, "200 K": 0.179, "250 K": 0.181, "300 K": 0.182, "400 K": 0.184, "500 K": 0.184, "600 K": 0.184}}, "dielectric_response": {"method": "Perturbation theory in r²SCAN+rVV10 by our DFT code, on one shifted k-point, with the ions' part from the harmonic modes at Γ. One soft mode can dominate that part in a cell.", "known_error": "These weren't checked against measurements, and defect levels in a quenched cell's gap can inflate them. In 99 chalcogenide cells the electronic constant was a median 6% above that of a method in VASP, and the static one 9%. In this cell, the program warned that the k-points may be too few for this response.", "electronic_dielectric_constant": 13.3, "static_dielectric_constant": 30.5, "mean_born_charges_e": {"As": 0.18, "Sb": 2.8, "Se": -2.3}}, "run_times": ["r²SCAN+rVV10 relaxation, perturbation theory with a field and Allen–Feldman sums in our DFT code (98 atoms): 1,116 s on 16 vCPUs (AMD EPYC)."]}